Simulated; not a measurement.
{"film": "amorphous In–Zn oxide (In:Zn = 2:1)", "defect": "a proton", "series": "Protons in whole cells of amorphous In–Ga–Zn oxides, from film to film", "method": "Plane-wave PAW DFT in our DFT code, at the one k-point (¼, ¼, ¼) and at the film's own fixed lattice. r²SCAN found the structures, with the middle of a smooth cutoff at 330 eV in the searches and then at 540 eV. HSE06, DD-PBE0 and HISS are single points at those structures, at 510 eV. DD-PBE0 has 1/ε∞ = 0.246 of exact exchange, by the film's calculated ε∞, and HISS is a double range-separated hybrid. An even number of electrons was relaxed without spin, and then tested for a lower magnetic state in r²SCAN, but not in the hybrids. \"HSE06, relaxed\" has each structure converged again in HSE06. The search alone was at the k-point (½, ½, ½). A site is named by the metals about its O in the perfect film. The proton was relaxed from three starts on every O, and from more on the lower ones, with no anneal of the film. The hydride was relaxed in holes throughout the cell, and again about the lowest. A minimum or a hop wasn't kept if its atoms that move over 0.5 Å are 20 or more, and form a chain across the cell, and so join their own images. A glass can relax for good when it's disturbed. So at low or limiting minima the defect was undone and the film relaxed, and any gain of over 0.05 eV was added back there, and at each minimum that is nearer to that film than to the first. That test can miss a gain, so a low site may still owe some of its depth to one. It can also find a gain that a form hadn't taken, which puts that form too high. H⁻ was also searched at a few single sites of the same cell, at (¼, ¼, ¼) and with its hops. The lowest of those forms count too where, after tests for a chain and for a gain, they lie clearly under the others in r²SCAN or in a hybrid's single point. At −1, H was also searched throughout the cell as a hydroxyl beside two electrons that metals trap, mostly by drawing two metals together as the O between them made way. That search was at (¼, ¼, ¼), and passed over any form whose undoing left the glass itself lower. Each such form has its own correction for images. It had no hops, so how fast it arises is unknown. Hops between those minima were then tried in rounds, the likeliest to carry the flow first, by nudged elastic bands or from guessed saddles, and each saddle was converged and relaxed down both sides. It gets the lesser of their gains, and lies no lower than either. A converged elastic band also joins its own ends, at its top, and a low one that failed to was run longer, with twice the images. A band can step over a narrow saddle or a gain, or pass through a minimum or a hop that spans the cell, and so may join its ends too low. The search paired only minima whose O lie within 3.5 Å in the perfect film, and tried at most two hops between two O. But the film can shift two O together, so a last stage also allowed pairs whose O lie further apart, and any hop that was guessed to be low. It tried those that were likely to lower the way across, in up to six rounds. The long-range barrier is the top of the lowest way that was found from a site to its own periodic image, over the cell's lowest site, without the zero-point energy. The diffusivity D is that of one defect in equilibrium on the whole periodic network, as the mean of three axes. The search aims at the lowest way in any direction, so D is often that of one channel, which repeats from cell to cell. Rates are from harmonic transition-state theory with quantum modes and no thermal expansion, times Skodje and Truhlar's tunnelling factor for a parabolic barrier. A prefactor is one saddle's rate divided by exp(−barrier/kT), so it includes the zero-point energy, which the barrier leaves out. Every method's rate has r²SCAN's prefactor, in which any other mode within 15 cm⁻¹ of zero counts as 15. The modes are the whole cell's, at the search's settings. A site's share of the time includes its vibrations' free energy, and a rate from the lowest site counts only for that site's share. Only the sites and saddles that matter most were converged at 540 eV, and have their own hybrids and modes. The rest keep the search's energies, moved as those moved on average, though a hybrid can reorder them by a few tenths of an eV. A linear fit of ours, of the hybrids' energies to interatomic distances, then picked any further minima of charge +1 that a hybrid might put under the lowest, and up to three of those were converged too. One was passed over if it lay in another relaxed film, or if its own or a neighbour's undoing showed a gain in r²SCAN, or by that fit one of over half its depth in a hybrid. No value is the fit's. It also picked saddles to converge, where their assumed heights made a hybrid's way across seem too low or too high. A step's free energy is never taken as lower than that of either end. Where unconverged minima more than halved D in that way, the weightiest were converged too. A missed hop would make D too low, and a missed deeper site too high. A real film also has rarer and deeper sites than one cell, and other defects that trap, so fewer defects should move more slowly there. A formation energy has the Fermi level at the same method's conduction edge, with the atoms at rest, counts O from ½O₂ and H from ½H₂, and has Kumagai and Oba's correction for a charge's images, as the mean over the cell's converged structures at that charge. The level is the Fermi level at which the lowest forms that were found at the two charges tie, wherever they lie in the cell. It's counted from that edge, so one in the gap is negative. D at the edge is for the Fermi level at the conduction edge, if the proton freely becomes the cell's lowest hydride or, where that was searched, its lowest hydroxyl beside two trapped electrons, which are assumed not to move. It counts H's own three modes in each. A hydride can in fact hop, which may raise it by several decades where the (+1/−1) level is in the gap, while a lower form at −1 would lower it. In, Ga and Zn count as bonded to O within 2.65, 2.35 and 2.5 Å, and to H within 2.45, 2.2 and 2.25. A bond to O is broken or made if it passes that by 0.15 Å on both sides.", "film's_making": "The film is modelled by 8 cubic, periodic and stoichiometric cells of 168 atoms, with no surface and no hydrogen of their own. A learned potential cooled each from a melt, at 30 K/ps from 1,900 to 700 K, at no pressure. Most compositions were cooled more slowly, but those like this one then tend to crystallise. r²SCAN relaxed the cells to zero pressure, though a cube keeps a shear stress of about 1 GPa, and aged them: it put a vacancy (neutral, and +2) or a proton at each O, or a hydride beside each metal atom, relaxed, undid that and relaxed again, and kept any form that was over 0.04 eV lower with no O–O or metal–metal bond. A wider search can still find lower ones. A sputtered or ALD film isn't made so, and its structure may differ.", "known_errors": "In six cells of different compositions, r²SCAN's search went on with more starts at every O and about 70% more hops, but within its limits on which minima it pairs. That moved the barrier by at most 0.04 eV (3%), and D at 300 °C by at most 0.4 of a decade. An anneal by a learned potential, of 32 ps at up to 900 K, then led to a deeper site in two, by 0.12 and 0.18 eV (9 and 15% of the barrier, and about a decade in D), or in all six, by up to 0.5, if changes that span the cell count. In 14 cells the lowest site and the two weightiest saddles were converged again in a cell eight times as large, in r²SCAN at the lower cutoff and with no new search. The heights of 27 saddles moved by 0.12 eV (root mean square; 9% of the mean barrier), and by up to 0.3, while 1 didn't converge. None of those cells was of lowered density. Some of a site's depth in a hybrid may be a gain of the film's that r²SCAN lacks. The remaining tests were of single hops in such films. At the full cutoff and with opposite finite differences, 12 hops' r²SCAN prefactors moved by 0.08 of a decade (root mean square; 20%), but the harmonic approximation itself wasn't tested. At the same structures, 31 r²SCAN barriers differed in VASP by 0.05 eV (root mean square; 6%). Against the RPA at the same structures, 36 barriers of defects with H were on average 12% lower in r²SCAN, and 7 to 8% in HSE06 and DD-PBE0, while HISS's scattered by 12%. For 24 of bare vacancies, the root mean square difference was 5% in HSE06 and DD-PBE0, 10% in r²SCAN and 14% in HISS.", "lab_check": "For H⁺ in crystalline In₂O₃, HSE06's diffusivity at 450 °C was 6 times the measured one, within our bar of 30 times, but its activation energy was 44% (0.21 eV) too high, which misses our bar of 25%. In amorphous InGaZnO₄, HSE06's diffusivity (a geometric mean of eight cells) was off from four measured ones by a factor of 12 (from the logarithms' root mean square), within the bar of 30, being about 12 times too low at 100 °C and 19 times too high at 400. Its activation energy was 54% (0.44 eV) over the slope through those four, which misses the bar of 25%, and the other methods' were 46 to 68% over. The search was widened after the first comparison, in which HSE06 had a factor of 14 and 61%. The four are from one study, by way of a later paper's figure, of films rich in H whose ratio we took to be 1:1:1, and don't lie on one line: deuterium's slope up to 200 °C is 0.89 eV, and H's from 300 °C is 1.29. In crystalline ZnO, where we set no bar as measured slopes disagree, HSE06's diffusivity at 300 °C was about 85 times two measured ones, which traps may lower. Models of films' anneals and transistors' drift that were built on like calculations have missed their tests against measurements.", "cell": {"name": "cell 8", "atoms": "In48 Zn24 O96", "side_Å": 13.08, "film's_density_g/cm³": 6.48, "defects_per_cm³": "4e+20"}, "search": "432 relaxations and 429 tried hops (24 of them in the last stage) gave 389 minima and 349 saddles that were kept. Of those, 8 sites and 21 tops were converged at 540 eV and kept, which in r²SCAN at 300 °C have 92% of the defect's time and 65% of the resistance. The main ones are given.", "lowest_sites": [{"site": "O 128 (In2Zn)", "hydrogen": [{"nearest_O_Å": 0.996, "next_O_Å": 1.75, "between_those_O_Å": 2.74, "nearest_O's_metals": "Zn at 1.98 Å (4 O), In at 2.10 Å (5 O)", "Bader_charge_e": 0.63}], "film's_change": {"furthest_move": "In by 2.41 Å", "move_over_0.5_Å": "4 In, 10 O and 2 Zn", "bonds_broken": "6 In–O and 3 Zn–O", "bonds_made": "8 In–O and 3 Zn–O"}, "over_the_lowest_eV": {"r²SCAN": 0.0, "HSE06": 0.0, "DD-PBE0": 0.0, "HISS": 0.0, "HSE06, relaxed": 0.0}, "share_of_the_defect's_time_in_r²SCAN": {"100 °C": "42%", "400 °C": "14%"}, "notes": ["Here or in a minimum beside it the film itself has relaxed for good, for which 0.19 eV, from the search, was added to every method's energy."]}, {"site": "O 79 (Zn4)", "hydrogen": [{"nearest_O_Å": 0.99, "next_O_Å": 1.76, "between_those_O_Å": 2.73, "nearest_O's_metals": "Zn at 1.93 Å (4 O), Zn at 2.00 Å (4 O)", "Bader_charge_e": 0.61}], "film's_change": {"furthest_move": "Zn by 1.95 Å", "move_over_0.5_Å": "3 Zn, 4 In and 9 O", "bonds_broken": "5 In–O and 7 Zn–O", "bonds_made": "10 In–O and 4 Zn–O"}, "over_the_lowest_eV": {"r²SCAN": 0.06, "HSE06": 0.04, "DD-PBE0": 0.04, "HISS": 0.02, "HSE06, relaxed": 0.0}, "share_of_the_defect's_time_in_r²SCAN": {"100 °C": "11%", "400 °C": "12%"}, "notes": ["Here or in a minimum beside it the film itself has relaxed for good, for which 0.19 eV, from the search, was added to every method's energy."]}], "lowest_way_across_in_r²SCAN": {"steps": 14, "sites": "O 125 (In3Zn), O 143 (In4), O 100 (In2Zn), O 89 (In2Zn), O 166 (InZn2), O 137 (In2Zn2), O 125 (In3Zn)"}, "limiting_steps": [{"step": "the proton turns on its O", "top": "a saddle", "sites": ["In2Zn2"], "H_moves_Å": 1.9, "film's_change": {"furthest_move": "Zn by 0.77 Å", "move_over_0.5_Å": "1 Zn and 2 O", "bonds_broken": "1 Zn–O"}, "hydrogen": [{"nearest_O_Å": 0.969, "next_O_Å": 2.06, "between_those_O_Å": 2.81, "nearest_O's_metals": "Zn at 2.04 Å (4 O), Zn at 2.13 Å (4 O), In at 2.18 Å (5 O)", "Bader_charge_e": 0.58}], "imaginary_wavenumber_cm⁻¹": 377, "over_the_lowest_site_eV": {"HSE06": 1.15, "DD-PBE0": 1.15, "HISS": 1.17, "HSE06, relaxed": 1.15}, "prefactor_from_r²SCAN's_lowest_site_THz": {"100 °C": 290.0, "200 °C": 280.0, "300 °C": 280.0, "400 °C": 280.0}, "share_of_the_network's_resistance_in_r²SCAN": {"100 °C": "7%", "400 °C": "11%"}}, {"step": "the proton turns on its O", "top": "a saddle", "sites": ["In3Zn"], "H_moves_Å": 2.48, "film's_change": {"furthest_move": "O by 0.88 Å", "move_over_0.5_Å": "3 O and 1 In", "bonds_broken": "1 Zn–O", "bonds_made": "2 In–O"}, "hydrogen": [{"nearest_O_Å": 0.965, "next_O_Å": 2.38, "between_those_O_Å": 2.91, "nearest_O's_metals": "Zn at 1.95 Å (4 O), In at 2.09 Å (6 O)", "Bader_charge_e": 0.54}], "atoms_within_3.5_Å_of_the_moving_H_xyz": "H 0.00 0.00 0.00; O -0.30 -0.89 0.22; O 2.23 0.47 0.68; In 1.11 -1.22 1.73; O -0.42 2.40 0.03; In -1.27 1.42 -1.54; Zn -0.92 -1.97 -1.29; O -1.05 -0.41 -2.48; O 0.39 0.65 2.72; In 1.23 2.21 1.47; In 2.78 -0.31 -1.15; O 2.23 -2.35 0.28; O -2.32 -0.59 2.25; O 1.88 -1.49 -2.52", "imaginary_wavenumber_cm⁻¹": 289, "over_the_lowest_site_eV": {"r²SCAN": 1.31, "HSE06": 1.21, "DD-PBE0": 1.21}, "prefactor_from_r²SCAN's_lowest_site_THz": {"100 °C": 700.0, "200 °C": 720.0, "300 °C": 750.0, "400 °C": 770.0}, "share_of_the_network's_resistance_in_r²SCAN": {"100 °C": "10%", "400 °C": "5%"}}, {"step": "the proton moves to another O", "top": "a saddle", "sites": ["In3", "In4"], "H_moves_Å": 1.28, "film's_change": {"furthest_move": "O by 0.40 Å"}, "hydrogen": [{"nearest_O_Å": 1.162, "next_O_Å": 1.28, "between_those_O_Å": 2.39, "nearest_O's_metals": "In at 2.13 Å (6 O), In at 2.27 Å (6 O), In at 2.34 Å (6 O)", "Bader_charge_e": 0.58}], "imaginary_wavenumber_cm⁻¹": 888, "over_the_lowest_site_eV": {"r²SCAN": 1.39, "HSE06": 1.39, "DD-PBE0": 1.39, "HISS": 1.54, "HSE06, relaxed": 1.39}, "prefactor_from_r²SCAN's_lowest_site_THz": {"100 °C": 7200.0, "200 °C": 2900.0, "300 °C": 1700.0, "400 °C": 1200.0}, "share_of_the_network's_resistance_in_r²SCAN": {"100 °C": "9%", "400 °C": "7%"}}, {"step": "the proton turns on its O", "top": "a saddle", "sites": ["In3Zn"], "H_moves_Å": 2.57, "film's_change": {"furthest_move": "O by 0.86 Å", "move_over_0.5_Å": "1 O and 1 Zn", "bonds_broken": "1 In–O", "bonds_made": "1 Zn–O"}, "hydrogen": [{"nearest_O_Å": 0.968, "next_O_Å": 2.17, "between_those_O_Å": 2.66, "nearest_O's_metals": "In at 2.14 Å (5 O), In at 2.16 Å (7 O), In at 2.59 Å (6 O)", "Bader_charge_e": 0.56}], "imaginary_wavenumber_cm⁻¹": 289, "over_the_lowest_site_eV": {"r²SCAN": 1.33, "HISS": 1.52}, "prefactor_from_r²SCAN's_lowest_site_THz": {"100 °C": 640.0, "200 °C": 560.0, "300 °C": 530.0, "400 °C": 520.0}, "share_of_the_network's_resistance_in_r²SCAN": {"100 °C": "7%", "400 °C": "4%"}, "sets_the_barrier_in": ["r²SCAN", "DD-PBE0", "HSE06, relaxed"]}, {"step": "the proton moves to another O", "top": "a saddle", "sites": ["In3Zn", "In2Zn2"], "H_moves_Å": 1.83, "film's_change": {"furthest_move": "O by 0.81 Å", "move_over_0.5_Å": "4 O", "bonds_broken": "2 Zn–O", "bonds_made": "2 In–O"}, "hydrogen": [{"nearest_O_Å": 1.162, "next_O_Å": 1.26, "between_those_O_Å": 2.41, "nearest_O's_metals": "In at 2.09 Å (4 O), In at 2.23 Å (6 O), In at 2.48 Å (5 O)", "Bader_charge_e": 0.6}], "imaginary_wavenumber_cm⁻¹": 452, "over_the_lowest_site_eV": {"r²SCAN": 1.37, "HSE06": 1.37, "DD-PBE0": 1.37}, "prefactor_from_r²SCAN's_lowest_site_THz": {"100 °C": 7000.0, "200 °C": 3500.0, "300 °C": 2200.0, "400 °C": 1700.0}, "share_of_the_network's_resistance_in_r²SCAN": {"100 °C": "0%", "400 °C": "1%"}, "sets_the_barrier_in": ["HISS"]}, {"step": "the proton moves to another O", "top": "a saddle", "sites": ["In2Zn2", "In3Zn"], "H_moves_Å": 2.51, "film's_change": {"furthest_move": "O by 0.63 Å", "move_over_0.5_Å": "1 O", "bonds_broken": "1 In–O", "bonds_made": "1 In–O"}, "hydrogen": [{"nearest_O_Å": 1.199, "next_O_Å": 1.22, "between_those_O_Å": 2.41, "nearest_O's_metals": "In at 2.09 Å (4 O), In at 2.24 Å (6 O), In at 2.47 Å (5 O)", "Bader_charge_e": 0.6}], "imaginary_wavenumber_cm⁻¹": 615, "prefactor_from_r²SCAN's_lowest_site_THz": {"100 °C": 3700.0, "200 °C": 1800.0, "300 °C": 1100.0, "400 °C": 840.0}, "share_of_the_network's_resistance_in_r²SCAN": {"100 °C": "0%", "400 °C": "0%"}, "sets_the_barrier_in": ["HSE06"]}], "long-range_barrier_eV": {"r²SCAN": 1.33}, "its_range_across_methods": {"eV": 0.18, "percent_of_their_mean": 13}, "that_barrier_plus_the_lowest_site's_formation_energy_eV": {"r²SCAN": -0.41, "HSE06": -0.22, "DD-PBE0": 0.07, "HISS": 0.18, "HSE06, relaxed": -0.2}, "level_(+1/−1)_between_the_lowest_forms,_with_H⁻_alone_at_−1,_from_the_conduction_edge_eV": {"r²SCAN": 1.37, "HSE06": 1.29, "DD-PBE0": 0.99, "HISS": 1.02, "HSE06, relaxed": 1.26}, "that_level_with_the_lower_of_H⁻_and_a_hydroxyl_beside_two_trapped_electrons_eV": {"r²SCAN": 1.14, "HSE06": 1.0, "DD-PBE0": 0.72, "HISS": 0.81, "HSE06, relaxed": 0.96}, "methods_agree_on_that_one's_sign": true, "note_on_it": "In r²SCAN it rests on a shallow trap, whose electrons the band may take in a larger cell.", "diffusivity": {"100 °C": {"log10_of_D_in_cm²/s": {"r²SCAN": -17.1, "HSE06": -16.9, "DD-PBE0": -17.0, "HISS": -18.5, "HSE06, relaxed": -17.1}, "range_in_decades": 1.6, "log10_of_D_at_the_edge": "the same", "proton's_over_deuteron's_in_r²SCAN": 1.6}, "200 °C": {"log10_of_D_in_cm²/s": {"r²SCAN": -13.7, "HSE06": -13.5, "DD-PBE0": -13.6, "HISS": -14.7, "HSE06, relaxed": -13.6}, "range_in_decades": 1.1, "log10_of_D_at_the_edge": "the same", "proton's_over_deuteron's_in_r²SCAN": 1.5}, "300 °C": {"log10_of_D_in_cm²/s": {"r²SCAN": -11.5, "HSE06": -11.4, "DD-PBE0": -11.4, "HISS": -12.2, "HSE06, relaxed": -11.4}, "range_in_decades": 0.8, "log10_of_D_at_the_edge": "the same", "proton's_over_deuteron's_in_r²SCAN": 1.4}, "400 °C": {"log10_of_D_in_cm²/s": {"r²SCAN": -9.9, "HSE06": -9.8, "DD-PBE0": -9.9, "HISS": -10.5, "HSE06, relaxed": -9.8}, "range_in_decades": 0.6, "log10_of_D_at_the_edge": "the same", "proton's_over_deuteron's_in_r²SCAN": 1.3}}, "Arrhenius_fit_of_D": {"activation_energy_eV": {"r²SCAN": 1.19}, "log10_of_D0_in_cm²/s": {"r²SCAN": -1.0, "HSE06": -1.0, "DD-PBE0": -1.0, "HISS": -0.4, "HSE06, relaxed": -0.8}}, "notes": ["The defect was undone at 67 minima of charge +1, and gains of up to 0.19 eV were added back at 52 of all 389.", "At 1 of the converged sites and tops the run in relaxed HSE06 failed or moved away, so the HSE06 single point stands in, plus the others' mean change on relaxing."], "run_times": ["rough r²SCAN relaxations of a search, in our DFT code, 71 runs (168 atoms): 44 to 342 s each on 4 vCPUs (AMD EPYC, Intel Xeon).", "rough r²SCAN searches for saddles, from guesses or nudged elastic bands, with their descents, in our DFT code, 240 runs (169 atoms): 123 to 6,314 s each on 4 vCPUs (AMD EPYC, Intel Xeon).", "rough r²SCAN nudged elastic bands with twice the images, and their saddles and descents, in our DFT code, 2 runs (169 atoms): 896 to 1,101 s each on 8 vCPUs (AMD EPYC).", "rough r²SCAN searches for saddles, from guesses or nudged elastic bands, with their descents, in our DFT code, 24 runs (169 atoms): 206 to 1,289 s each on 8 vCPUs (AMD EPYC, Intel Xeon).", "rough r²SCAN relaxations of a search, in our DFT code, 2 runs (168 atoms): 30 to 39 s each on 8 vCPUs (AMD EPYC, Intel Xeon).", "r²SCAN relaxation and single point, in our DFT code, 8 runs (169 atoms): 154 to 772 s each on 8 vCPUs (AMD EPYC, Intel Xeon).", "single points in HSE06, DD-PBE0, HISS, with the search for lower states, in our DFT code, 20 runs (169 atoms): 675 to 2,380 s each on 16 vCPUs (AMD EPYC, Intel Xeon).", "HSE06 relaxation and single point, in our DFT code, 8 runs (169 atoms): 424 to 1,756 s each on 16 vCPUs (AMD EPYC, Intel Xeon).", "the whole cell's rough r²SCAN force constants, by finite differences, in our DFT code, 9 runs (169 atoms): 7,510 to 22,922 s each on 4 vCPUs (AMD EPYC, Intel Xeon).", "r²SCAN saddle search and single point, in our DFT code, 21 runs (169 atoms): 200 to 887 s each on 8 vCPUs (AMD EPYC, Intel Xeon).", "HSE06 saddle search and single point, in our DFT code, 12 runs (169 atoms): 673 to 1,983 s each on 16 vCPUs (AMD EPYC, Intel Xeon).", "the whole cell's rough r²SCAN force constants, by finite differences, in our DFT code, 20 runs (169 atoms): 138 to 220 s each on one H100.", "the molecule H₂ in each method, in our DFT code (2 atoms): 141 s on 8 vCPUs (AMD EPYC).", "single points in HSE06, DD-PBE0, HISS, with the search for lower states, in our DFT code, 9 runs (169 atoms): 38 to 54 s each on one H100.", "HSE06 saddle search and single point, in our DFT code, 9 runs (169 atoms): 29 to 85 s each on one H100."]}